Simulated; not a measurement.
{"material": "amorphous Al₀.₇Ga₀.₃O₁.₅ on GaN", "family": "amorphous insulators on GaN and silicon carbide", "design": {"channel": "GaN", "host": "Al", "guest": "Ga", "share": 0.3, "nitrogen": 0}, "what": "one periodic stack of amorphous Al₀.₇Ga₀.₃O₁.₅ and GaN(0001), with two interfaces", "formula": "Al35Ga135H18N120O84", "method": "Quenched from the melt with the learned potential PET-MAD, and partly relaxed in r²SCAN with the channel's inner planes held. The barriers use this stack's line-up, HSE06 edges for the channel, and dielectric-dependent PBE0 edges for the vibrating glass. The channel is two mirrored halves, whose backs are capped with hydrogen and face each other across a gap.", "check_against_measurements": {"summary": "Barriers for holes were compared with 18 photoemission values from three groups, mostly of simple oxides on GaN. A change of insulator within one group's values was 0.63 eV off, against 1.03 eV for predicting no change, but among the metal oxides alone it was hardly better than predicting no change. Barriers for electrons failed the same check (1.6 eV off, no better than no change), and oxynitrides, the interface's own dipole and the other properties are unchecked.", "properties": {"barrier for holes": {"bar": "missed, with an error in a change of 0.63 eV, where 0.5 was allowed and predicting no change gives 1.03", "least_change_taken_as_resolved": "0.65 eV"}}, "failed": {"barrier for electrons": "an error in a change of 1.63 eV, against a bar of 0.50 and 1.60 for predicting no change"}}, "known_limit": "Against 12 measured cases on GaN and SiC, ten of this method's conduction edges were within about 0.8 eV, as often high as low. MgO's was about 3 eV too low, and that of an oxide of Al and Ti 1.5 eV too high. So a change in the barrier for electrons between insulators was no better than predicting none.", "caveats": ["By our own rule, a cell is partly crystallised if its cations' strongest Bragg peak is over half a perfect crystal's. Glassy ones have 0.15 to 0.4 of it, and some lie between.", "The hybrid's gaps of these glasses can miss those of real films by about 2 eV either way. Silica's is 9.9 eV against a measured 8.9 (Afanas'ev and Stesmans, 2000), and MgO's barriers on GaN are 2.3 eV for holes and 0.1 for electrons, against a measured 1.2 and 2.8 (Supardan and colleagues, 2019)."], "against_photoemission": "This very pair wasn't compared. In the check's Al₂O₃ on GaN, the insulator's conduction edge over the channel's valence edge is 0.13 eV above the median of 3 series of measurements (whose values span 0.8 eV), and the barrier for holes is within 0.1 eV of the median of 2 series of measurements (whose values span 0.8 eV). This design may miss by another amount.", "quench_ps": 13.8, "partly_crystallised": false, "strongest_bragg_peak_of_the_cations": 0.292, "barriers_ev": {"electrons": 1.461, "holes": 1.598}, "r2scan_gap_at_one_k_point_ev": 2.341, "largest_force_left_ev_angstrom": 0.098, "structure_from_learned_potential": {"lattice_angstrom": [[9.567, 5.524, 0.0], [-9.567, 5.524, 0.0], [0.0, 0.0, 45.307]], "sites_fractional": [["Ga", 0.9938, 0.4959, 0.6167], ["Ga", 0.1633, 0.832, 0.6182], ["Ga", 0.0026, 0.0028, 0.619], ["Ga", 0.1719, 0.3324, 0.6202], ["Ga", 0.3328, 0.6579, 0.6174], ["Ga", 0.3319, 0.1644, 0.6195], ["Ga", 0.5004, 0.4962, 0.6202], ["Ga", 0.6616, 0.8374, 0.6186], ["Ga", 0.4916, 0.9927, 0.62], ["Ga", 0.6612, 0.3277, 0.6167], ["Ga", 0.8284, 0.664, 0.6179], ["Ga", 0.8292, 0.1588, 0.6217], ["N", 0.165, 0.6638, 0.6058], ["N", 0.3285, 0.9983, 0.6047], ["N", 0.1687, 0.1666, 0.6047], ["N", 0.3349, 0.4946, 0.604], ["N", 0.4908, 0.8292, 0.6034], ["N", 0.4958, 0.3297, 0.6047], ["N", 0.6626, 0.6676, 0.6061], ["N", 0.8354, 0.0002, 0.6052], ["N", 0.6624, 0.1583, 0.6058], ["N", 0.8267, 0.497, 0.6032], ["N", 0.9963, 0.8317, 0.6048], ["N", 0.0005, 0.3293, 0.6065], ["Ga", 0.1671, 0.6668, 0.5619], ["Ga", 0.3333, 0.0003, 0.5619], ["Ga", 0.1673, 0.167, 0.562], ["Ga", 0.3335, 0.4988, 0.5616], ["Ga", 0.4988, 0.8333, 0.5614], ["Ga", 0.4989, 0.3329, 0.5617], ["Ga", 0.6655, 0.6668, 0.5624], ["Ga", 0.8339, 0.0006, 0.5622], ["Ga", 0.6663, 0.1646, 0.5624], ["Ga", 0.8323, 0.4998, 0.5609], ["Ga", 0.9996, 0.8337, 0.5618], ["Ga", 0.0003, 0.3317, 0.5627], ["N", 0.0, 0.5, 0.5478], ["N", 0.1667, 0.8333, 0.5478], ["N", 0.0, 0.0, 0.5478], ["N", 0.1667, 0.3333, 0.5478], ["N", 0.3333, 0.6667, 0.5478], ["N", 0.3333, 0.1667, 0.5478], ["N", 0.5, 0.5, 0.5478], ["N", 0.6667, 0.8333, 0.5478], ["N", 0.5, 0.0, 0.5478], ["N", 0.6667, 0.3333, 0.5478], ["N", 0.8333, 0.6667, 0.5478], ["N", 0.8333, 0.1667, 0.5478], ["Ga", 0.0, 0.5, 0.5046], ["Ga", 0.1667, 0.8333, 0.5046], ["Ga", 0.0, 0.0, 0.5046], ["Ga", 0.1667, 0.3333, 0.5046], ["Ga", 0.3333, 0.6667, 0.5046], ["Ga", 0.3333, 0.1667, 0.5046], ["Ga", 0.5, 0.5, 0.5046], ["Ga", 0.6667, 0.8333, 0.5046], ["Ga", 0.5, 0.0, 0.5046], ["Ga", 0.6667, 0.3333, 0.5046], ["Ga", 0.8333, 0.6667, 0.5046], ["Ga", 0.8333, 0.1667, 0.5046], ["N", 0.1667, 0.6667, 0.4905], ["N", 0.3333, 1.0, 0.4905], ["N", 0.1667, 0.1667, 0.4905], ["N", 0.3333, 0.5, 0.4905], ["N", 0.5, 0.8333, 0.4905], ["N", 0.5, 0.3333, 0.4905], ["N", 0.6667, 0.6667, 0.4905], ["N", 0.8333, 1.0, 0.4905], ["N", 0.6667, 0.1667, 0.4905], ["N", 0.8333, 0.5, 0.4905], ["N", 0.0, 0.8333, 0.4905], ["N", 1.0, 0.3333, 0.4905], ["Ga", 0.1667, 0.6667, 0.4473], ["Ga", 0.3333, 1.0, 0.4473], ["Ga", 0.1667, 0.1667, 0.4473], ["Ga", 0.3333, 0.5, 0.4473], ["Ga", 0.5, 0.8333, 0.4473], ["Ga", 0.5, 0.3333, 0.4473], ["Ga", 0.6667, 0.6667, 0.4473], ["Ga", 0.8333, 1.0, 0.4473], ["Ga", 0.6667, 0.1667, 0.4473], ["Ga", 0.8333, 0.5, 0.4473], ["Ga", 0.0, 0.8333, 0.4473], ["Ga", 1.0, 0.3333, 0.4473], ["N", 0.0, 0.5, 0.4332], ["N", 0.1667, 0.8333, 0.4332], ["N", 0.0, 0.0, 0.4332], ["N", 0.1667, 0.3333, 0.4332], ["N", 0.3333, 0.6667, 0.4332], ["N", 0.3333, 0.1667, 0.4332], ["N", 0.5, 0.5, 0.4332], ["N", 0.6667, 0.8333, 0.4332], ["N", 0.5, 0.0, 0.4332], ["N", 0.6667, 0.3333, 0.4332], ["N", 0.8333, 0.6667, 0.4332], ["N", 0.8333, 0.1667, 0.4332], ["Ga", 0.0, 0.5, 0.39], ["Ga", 0.1667, 0.8333, 0.39], ["Ga", 0.0, 0.0, 0.39], ["Ga", 0.1667, 0.3333, 0.39], ["Ga", 0.3333, 0.6667, 0.39], ["Ga", 0.3333, 0.1667, 0.39], ["Ga", 0.5, 0.5, 0.39], ["Ga", 0.6667, 0.8333, 0.39], ["Ga", 0.5, 0.0, 0.39], ["Ga", 0.6667, 0.3333, 0.39], ["Ga", 0.8333, 0.6667, 0.39], ["Ga", 0.8333, 0.1667, 0.39], ["N", 0.1667, 0.6667, 0.3759], ["N", 0.3333, 1.0, 0.3759], ["N", 0.1667, 0.1667, 0.3759], ["N", 0.3333, 0.5, 0.3759], ["N", 0.5, 0.8333, 0.3759], ["N", 0.5, 0.3333, 0.3759], ["N", 0.6667, 0.6667, 0.3759], ["N", 0.8333, 1.0, 0.3759], ["N", 0.6667, 0.1667, 0.3759], ["N", 0.8333, 0.5, 0.3759], ["N", 0.0, 0.8333, 0.3759], ["N", 1.0, 0.3333, 0.3759], ["H", 0.3333, 1.0, 0.3533], ["H", 0.1667, 0.1667, 0.3533], ["H", 0.3333, 0.5, 0.3533], ["H", 0.5, 0.8333, 0.3533], ["H", 0.6667, 0.6667, 0.3533], ["H", 0.6667, 0.1667, 0.3533], ["H", 0.8333, 0.5, 0.3533], ["H", 0.0, 0.8333, 0.3533], ["H", 1.0, 0.3333, 0.3533], ["Ga", 0.9991, 0.4966, 0.0008], ["Ga", 0.1705, 0.827, 0.0011], ["Ga", 0.0069, 0.9947, 0.0004], ["Ga", 0.1763, 0.338, 0.0011], ["Ga", 0.3388, 0.6634, 0.001], ["Ga", 0.3424, 0.1684, 0.0], ["Ga", 0.5052, 0.497, 0.0031], ["Ga", 0.6717, 0.8378, 0.9989], ["Ga", 0.4987, 0.9962, 0.9989], ["Ga", 0.6731, 0.334, 0.0009], ["Ga", 0.8385, 0.6652, 0.9996], ["Ga", 0.8424, 0.1635, 0.9999], ["N", 0.17, 0.6607, 0.0144], ["N", 0.3339, 0.9979, 0.0145], ["N", 0.1722, 0.1664, 0.0126], ["N", 0.34, 0.5008, 0.0162], ["N", 0.5042, 0.834, 0.0139], ["N", 0.506, 0.3307, 0.0161], ["N", 0.6729, 0.6703, 0.0129], ["N", 0.841, 0.9979, 0.0144], ["N", 0.6714, 0.1625, 0.012], ["N", 0.8363, 0.5008, 0.0154], ["N", 0.0048, 0.8297, 0.0147], ["N", 0.0049, 0.3313, 0.0149], ["Ga", 0.1669, 0.6655, 0.0574], ["Ga", 0.3335, 0.9999, 0.0573], ["Ga", 0.1675, 0.1667, 0.0568], ["Ga", 0.3338, 0.5003, 0.0583], ["Ga", 0.5009, 0.8338, 0.057], ["Ga", 0.5006, 0.3326, 0.0581], ["Ga", 0.6682, 0.6681, 0.0568], ["Ga", 0.8342, 0.9997, 0.0572], ["Ga", 0.6672, 0.1659, 0.0565], ["Ga", 0.8337, 0.5003, 0.0577], ["Ga", 0.0004, 0.8326, 0.0575], ["Ga", 0.0004, 0.3331, 0.0574], ["N", 0.0, 0.5, 0.0715], ["N", 0.1667, 0.8333, 0.0715], ["N", 0.0, 0.0, 0.0715], ["N", 0.1667, 0.3333, 0.0715], ["N", 0.3333, 0.6667, 0.0715], ["N", 0.3333, 0.1667, 0.0715], ["N", 0.5, 0.5, 0.0715], ["N", 0.6667, 0.8333, 0.0715], ["N", 0.5, 0.0, 0.0715], ["N", 0.6667, 0.3333, 0.0715], ["N", 0.8333, 0.6667, 0.0715], ["N", 0.8333, 0.1667, 0.0715], ["Ga", 0.0, 0.5, 0.1146], ["Ga", 0.1667, 0.8333, 0.1146], ["Ga", 0.0, 0.0, 0.1146], ["Ga", 0.1667, 0.3333, 0.1146], ["Ga", 0.3333, 0.6667, 0.1146], ["Ga", 0.3333, 0.1667, 0.1146], ["Ga", 0.5, 0.5, 0.1146], ["Ga", 0.6667, 0.8333, 0.1146], ["Ga", 0.5, 0.0, 0.1146], ["Ga", 0.6667, 0.3333, 0.1146], ["Ga", 0.8333, 0.6667, 0.1146], ["Ga", 0.8333, 0.1667, 0.1146], ["N", 0.1667, 0.6667, 0.1288], ["N", 0.3333, 1.0, 0.1288], ["N", 0.1667, 0.1667, 0.1288], ["N", 0.3333, 0.5, 0.1288], ["N", 0.5, 0.8333, 0.1288], ["N", 0.5, 0.3333, 0.1288], ["N", 0.6667, 0.6667, 0.1288], ["N", 0.8333, 1.0, 0.1288], ["N", 0.6667, 0.1667, 0.1288], ["N", 0.8333, 0.5, 0.1288], ["N", 0.0, 0.8333, 0.1288], ["N", 1.0, 0.3333, 0.1288], ["Ga", 0.1667, 0.6667, 0.172], ["Ga", 0.3333, 1.0, 0.172], ["Ga", 0.1667, 0.1667, 0.172], ["Ga", 0.3333, 0.5, 0.172], ["Ga", 0.5, 0.8333, 0.172], ["Ga", 0.5, 0.3333, 0.172], ["Ga", 0.6667, 0.6667, 0.172], ["Ga", 0.8333, 1.0, 0.172], ["Ga", 0.6667, 0.1667, 0.172], ["Ga", 0.8333, 0.5, 0.172], ["Ga", 0.0, 0.8333, 0.172], ["Ga", 1.0, 0.3333, 0.172], ["N", 0.0, 0.5, 0.1861], ["N", 0.1667, 0.8333, 0.1861], ["N", 0.0, 0.0, 0.1861], ["N", 0.1667, 0.3333, 0.1861], ["N", 0.3333, 0.6667, 0.1861], ["N", 0.3333, 0.1667, 0.1861], ["N", 0.5, 0.5, 0.1861], ["N", 0.6667, 0.8333, 0.1861], ["N", 0.5, 0.0, 0.1861], ["N", 0.6667, 0.3333, 0.1861], ["N", 0.8333, 0.6667, 0.1861], ["N", 0.8333, 0.1667, 0.1861], ["Ga", 0.0, 0.5, 0.2293], ["Ga", 0.1667, 0.8333, 0.2293], ["Ga", 0.0, 0.0, 0.2293], ["Ga", 0.1667, 0.3333, 0.2293], ["Ga", 0.3333, 0.6667, 0.2293], ["Ga", 0.3333, 0.1667, 0.2293], ["Ga", 0.5, 0.5, 0.2293], ["Ga", 0.6667, 0.8333, 0.2293], ["Ga", 0.5, 0.0, 0.2293], ["Ga", 0.6667, 0.3333, 0.2293], ["Ga", 0.8333, 0.6667, 0.2293], ["Ga", 0.8333, 0.1667, 0.2293], ["N", 0.1667, 0.6667, 0.2434], ["N", 0.3333, 1.0, 0.2434], ["N", 0.1667, 0.1667, 0.2434], ["N", 0.3333, 0.5, 0.2434], ["N", 0.5, 0.8333, 0.2434], ["N", 0.5, 0.3333, 0.2434], ["N", 0.6667, 0.6667, 0.2434], ["N", 0.8333, 1.0, 0.2434], ["N", 0.6667, 0.1667, 0.2434], ["N", 0.8333, 0.5, 0.2434], ["N", 0.0, 0.8333, 0.2434], ["N", 1.0, 0.3333, 0.2434], ["H", 0.3333, 1.0, 0.2659], ["H", 0.1667, 0.1667, 0.2659], ["H", 0.3333, 0.5, 0.2659], ["H", 0.5, 0.8333, 0.2659], ["H", 0.6667, 0.6667, 0.2659], ["H", 0.6667, 0.1667, 0.2659], ["H", 0.8333, 0.5, 0.2659], ["H", 0.0, 0.8333, 0.2659], ["H", 1.0, 0.3333, 0.2659], ["O", 0.0166, 0.9846, 0.7543], ["O", 0.3573, 0.6653, 0.9601], ["O", 0.5105, 0.6362, 0.9169], ["O", 0.6958, 0.8568, 0.756], ["O", 0.8387, 0.2013, 0.6616], ["O", 0.1443, 0.0254, 0.7032], ["O", 0.4686, 0.8608, 0.9108], ["Al", 0.1903, 0.1936, 0.6822], ["Al", 0.7154, 0.4848, 0.7785], ["O", 0.1812, 0.2777, 0.8606], ["Al", 0.3683, 0.5156, 0.943], ["O", 0.5096, 0.2187, 0.912], ["Al", 0.5178, 0.3507, 0.942], ["O", 0.5322, 0.409, 0.8649], ["O", 0.4573, 0.5319, 0.7612], ["O", 0.2866, 0.5145, 0.7109], ["Al", 0.6147, 0.0121, 0.844], ["O", 0.3028, 0.9035, 0.8], ["O", 0.2056, 0.0302, 0.8541], ["Ga", 0.1965, 0.4467, 0.8461], ["Al", 0.9228, 0.3583, 0.7693], ["Al", 0.7079, 0.0242, 0.7665], ["Al", 0.2835, 0.9758, 0.6789], ["Al", 0.714, 0.6289, 0.6896], ["O", 0.6463, 0.9026, 0.654], ["Ga", 0.3998, 0.3415, 0.7468], ["O", 0.8688, 0.6665, 0.9587], ["Ga", 0.1266, 0.6654, 0.7393], ["O", 0.9317, 0.3555, 0.8077], ["O", 0.7541, 0.6588, 0.7687], ["O", 0.6536, 0.3166, 0.6573], ["O", 0.744, 0.4871, 0.8157], ["O", 0.3163, 0.9568, 0.7174], ["O", 0.1359, 0.8299, 0.6599], ["Al", 0.1187, 0.1489, 0.7708], ["Ga", 0.9107, 0.793, 0.7497], ["Al", 0.175, 0.9087, 0.8849], ["Ga", 0.6036, 0.8247, 0.9237], ["Al", 0.5641, 0.5359, 0.8947], ["O", 0.0772, 0.4653, 0.7501], ["O", 0.4506, 0.9732, 0.9592], ["O", 0.4754, 0.4677, 0.9638], ["Ga", 0.5138, 0.0261, 0.7233], ["O", 0.3476, 0.3833, 0.9149], ["O", 0.2687, 0.9533, 0.917], ["Al", 0.9941, 0.6666, 0.6739], ["Al", 0.885, 0.0105, 0.9415], ["O", 0.0043, 0.1226, 0.9103], ["Al", 0.6031, 0.6913, 0.7768], ["O", 0.7021, 0.8964, 0.9595], ["O", 0.1545, 0.795, 0.9605], ["O", 0.2346, 0.3445, 0.6591], ["O", 0.0532, 0.6292, 0.7045], ["Al", 0.6652, 0.8617, 0.7163], ["Ga", 0.6573, 0.5483, 0.8389], ["Al", 0.3761, 0.5024, 0.6803], ["O", 0.4829, 0.7543, 0.7906], ["O", 0.5509, 0.2016, 0.7097], ["O", 0.9027, 0.1671, 0.96], ["O", 0.22, 0.6632, 0.9085], ["Ga", 0.5779, 0.2654, 0.8737], ["O", 0.6722, 0.3635, 0.9613], ["O", 0.3611, 0.5916, 0.8624], ["O", 0.8165, 0.4259, 0.7592], ["Al", 0.4116, 0.0781, 0.9357], ["O", 0.0474, 0.2278, 0.7042], ["Al", 0.1922, 0.9855, 0.7398], ["O", 0.5853, 0.6376, 0.8167], ["O", 0.678, 0.465, 0.703], ["O", 0.1999, 0.3256, 0.7571], ["Al", 0.8171, 0.3458, 0.6719], ["O", 0.9542, 0.5024, 0.6562], ["Al", 0.6964, 0.3483, 0.7278], ["O", 0.6513, 0.4895, 0.9201], ["O", 0.277, 0.147, 0.7608], ["Ga", 0.8744, 0.086, 0.8791], ["Al", 0.5175, 0.3166, 0.6829], ["Al", 0.8963, 0.3654, 0.8454], ["O", 0.3705, 0.6412, 0.6572], ["O", 0.5726, 0.3625, 0.7571], ["O", 0.9546, 0.4491, 0.9618], ["O", 0.0368, 0.0438, 0.6587], ["O", 0.0061, 0.8327, 0.9021], ["O", 0.4993, 0.8555, 0.7103], ["Al", 0.4461, 0.6723, 0.8264], ["Al", 0.1381, 0.3794, 0.7249], ["O", 0.7154, 0.67, 0.872], ["Ga", 0.1695, 0.2888, 0.9021], ["O", 0.8317, 0.9734, 0.6989], ["O", 0.276, 0.5228, 0.8101], ["O", 0.9375, 0.9721, 0.8589], ["O", 0.3679, 0.3179, 0.7049], ["Al", 0.8594, 0.8261, 0.8838], ["O", 0.7196, 0.042, 0.8103], ["O", 0.7585, 0.3327, 0.8665], ["O", 0.7897, 0.8898, 0.9108], ["O", 0.3822, 0.1873, 0.96], ["O", 0.0573, 0.14, 0.808], ["O", 0.2458, 0.8263, 0.8635], ["O", 0.48, 0.835, 0.8439], ["O", 0.34, 0.1531, 0.6623], ["O", 0.0621, 0.3777, 0.9109], ["Al", 0.0195, 0.8141, 0.9425], ["O", 0.51, 0.1002, 0.8483], ["O", 0.9961, 0.9551, 0.9588], ["O", 0.7133, 0.0675, 0.7263], ["O", 0.6051, 0.6921, 0.7], ["O", 0.1879, 0.3845, 0.961], ["O", 0.5335, 0.0022, 0.7642], ["O", 0.8871, 0.1788, 0.7694], ["Al", 0.0569, 0.528, 0.8979], ["Ga", 0.4754, 0.8204, 0.6714], ["Al", 0.8566, 0.1508, 0.6998], ["Al", 0.963, 0.938, 0.691], ["Al", 0.8063, 0.503, 0.9384], ["Ga", 0.3604, 0.7545, 0.8783], ["O", 0.2848, 0.7028, 0.7581], ["O", 0.5174, 0.4805, 0.6616], ["Al", 0.3986, 0.8487, 0.78], ["Ga", 0.2963, 0.5415, 0.7688], ["O", 0.0847, 0.8012, 0.753], ["O", 0.9245, 0.5493, 0.9101], ["Ga", 0.3297, 0.9708, 0.8357], ["O", 0.8395, 0.6699, 0.6591], ["O", 0.6943, 0.0253, 0.8776], ["O", 0.8329, 0.319, 0.7091], ["O", 0.9271, 0.2167, 0.8489], ["Al", 0.0185, 0.3437, 0.9485], ["Al", 0.1015, 0.1048, 0.8439], ["O", 0.4155, 0.9464, 0.6592], ["Al", 0.9041, 0.1727, 0.8102], ["O", 0.8837, 0.7672, 0.7083], ["O", 0.0629, 0.4935, 0.8592], ["Ga", 0.3122, 0.7936, 0.9391]]}, "structure_after_r2scan": {"lattice_angstrom": [[9.567, 5.524, 0.0], [-9.567, 5.524, 0.0], [0.0, 0.0, 45.307]], "sites_fractional": [["Ga", 0.9926, 0.4979, 0.6169], ["Ga", 0.1628, 0.8343, 0.6183], ["Ga", 0.0001, 0.0043, 0.6194], ["Ga", 0.1683, 0.3333, 0.6198], ["Ga", 0.3309, 0.6596, 0.6172], ["Ga", 0.3301, 0.1659, 0.6193], ["Ga", 0.4973, 0.4978, 0.6201], ["Ga", 0.659, 0.84, 0.6185], ["Ga", 0.4924, 0.994, 0.6205], ["Ga", 0.6588, 0.33, 0.6169], ["Ga", 0.8263, 0.6661, 0.6185], ["Ga", 0.8262, 0.161, 0.6223], ["N", 0.1633, 0.6655, 0.6058], ["N", 0.3284, 0.0002, 0.6049], ["N", 0.1666, 0.1674, 0.6047], ["N", 0.3323, 0.4958, 0.6039], ["N", 0.4881, 0.8301, 0.603], ["N", 0.4939, 0.3315, 0.6046], ["N", 0.6609, 0.6696, 0.6063], ["N", 0.8336, 0.0026, 0.6054], ["N", 0.6609, 0.1612, 0.6059], ["N", 0.8254, 0.4994, 0.6035], ["N", 0.9951, 0.8335, 0.6052], ["N", 0.9977, 0.3309, 0.6065], ["Ga", 0.1669, 0.667, 0.562], ["Ga", 0.3334, 0.0005, 0.562], ["Ga", 0.1671, 0.167, 0.562], ["Ga", 0.3334, 0.4991, 0.5616], ["Ga", 0.4985, 0.8335, 0.5612], ["Ga", 0.4986, 0.3331, 0.5618], ["Ga", 0.6655, 0.6671, 0.5625], ["Ga", 0.8339, 0.0011, 0.5624], ["Ga", 0.666, 0.1648, 0.5626], ["Ga", 0.8321, 0.5002, 0.5612], ["Ga", 0.9992, 0.8338, 0.5621], ["Ga", 0.9998, 0.332, 0.5628], ["N", 0.0, 0.5, 0.5478], ["N", 0.1667, 0.8333, 0.5478], ["N", 0.0, 0.0, 0.5478], ["N", 0.1667, 0.3333, 0.5478], ["N", 0.3333, 0.6667, 0.5478], ["N", 0.3333, 0.1667, 0.5478], ["N", 0.5, 0.5, 0.5478], ["N", 0.6667, 0.8333, 0.5478], ["N", 0.5, 0.0, 0.5478], ["N", 0.6667, 0.3333, 0.5478], ["N", 0.8333, 0.6667, 0.5478], ["N", 0.8333, 0.1667, 0.5478], ["Ga", 0.0, 0.5, 0.5046], ["Ga", 0.1667, 0.8333, 0.5046], ["Ga", 0.0, 0.0, 0.5046], ["Ga", 0.1667, 0.3333, 0.5046], ["Ga", 0.3333, 0.6667, 0.5046], ["Ga", 0.3333, 0.1667, 0.5046], ["Ga", 0.5, 0.5, 0.5046], ["Ga", 0.6667, 0.8333, 0.5046], ["Ga", 0.5, 0.0, 0.5046], ["Ga", 0.6667, 0.3333, 0.5046], ["Ga", 0.8333, 0.6667, 0.5046], ["Ga", 0.8333, 0.1667, 0.5046], ["N", 0.1667, 0.6667, 0.4905], ["N", 0.3333, 1.0, 0.4905], ["N", 0.1667, 0.1667, 0.4905], ["N", 0.3333, 0.5, 0.4905], ["N", 0.5, 0.8333, 0.4905], ["N", 0.5, 0.3333, 0.4905], ["N", 0.6667, 0.6667, 0.4905], ["N", 0.8333, 1.0, 0.4905], ["N", 0.6667, 0.1667, 0.4905], ["N", 0.8333, 0.5, 0.4905], ["N", 0.0, 0.8333, 0.4905], ["N", 1.0, 0.3333, 0.4905], ["Ga", 0.1667, 0.6667, 0.4473], ["Ga", 0.3333, 1.0, 0.4473], ["Ga", 0.1667, 0.1667, 0.4473], ["Ga", 0.3333, 0.5, 0.4473], ["Ga", 0.5, 0.8333, 0.4473], ["Ga", 0.5, 0.3333, 0.4473], ["Ga", 0.6667, 0.6667, 0.4473], ["Ga", 0.8333, 1.0, 0.4473], ["Ga", 0.6667, 0.1667, 0.4473], ["Ga", 0.8333, 0.5, 0.4473], ["Ga", 0.0, 0.8333, 0.4473], ["Ga", 1.0, 0.3333, 0.4473], ["N", 0.0, 0.5, 0.4332], ["N", 0.1667, 0.8333, 0.4332], ["N", 0.0, 0.0, 0.4332], ["N", 0.1667, 0.3333, 0.4332], ["N", 0.3333, 0.6667, 0.4332], ["N", 0.3333, 0.1667, 0.4332], ["N", 0.5, 0.5, 0.4332], ["N", 0.6667, 0.8333, 0.4332], ["N", 0.5, 0.0, 0.4332], ["N", 0.6667, 0.3333, 0.4332], ["N", 0.8333, 0.6667, 0.4332], ["N", 0.8333, 0.1667, 0.4332], ["Ga", 0.0, 0.5, 0.39], ["Ga", 0.1667, 0.8333, 0.39], ["Ga", 0.0, 0.0, 0.39], ["Ga", 0.1667, 0.3333, 0.39], ["Ga", 0.3333, 0.6667, 0.39], ["Ga", 0.3333, 0.1667, 0.39], ["Ga", 0.5, 0.5, 0.39], ["Ga", 0.6667, 0.8333, 0.39], ["Ga", 0.5, 0.0, 0.39], ["Ga", 0.6667, 0.3333, 0.39], ["Ga", 0.8333, 0.6667, 0.39], ["Ga", 0.8333, 0.1667, 0.39], ["N", 0.1667, 0.6667, 0.3759], ["N", 0.3333, 1.0, 0.3759], ["N", 0.1667, 0.1667, 0.3759], ["N", 0.3333, 0.5, 0.3759], ["N", 0.5, 0.8333, 0.3759], ["N", 0.5, 0.3333, 0.3759], ["N", 0.6667, 0.6667, 0.3759], ["N", 0.8333, 1.0, 0.3759], ["N", 0.6667, 0.1667, 0.3759], ["N", 0.8333, 0.5, 0.3759], ["N", 0.0, 0.8333, 0.3759], ["N", 1.0, 0.3333, 0.3759], ["H", 0.3333, 1.0, 0.3533], ["H", 0.1667, 0.1667, 0.3533], ["H", 0.3333, 0.5, 0.3533], ["H", 0.5, 0.8333, 0.3533], ["H", 0.6667, 0.6667, 0.3533], ["H", 0.6667, 0.1667, 0.3533], ["H", 0.8333, 0.5, 0.3533], ["H", 0.0, 0.8333, 0.3533], ["H", 1.0, 0.3333, 0.3533], ["Ga", 0.0009, 0.4995, 0.0009], ["Ga", 0.1695, 0.8291, 0.0012], ["Ga", 0.0061, 0.9978, 1.0], ["Ga", 0.1755, 0.3391, 0.0012], ["Ga", 0.3383, 0.6649, 0.0022], ["Ga", 0.3421, 0.1712, 0.0008], ["Ga", 0.5052, 0.499, 0.0029], ["Ga", 0.6715, 0.8406, 0.999], ["Ga", 0.4962, 0.9989, 0.9983], ["Ga", 0.6746, 0.3392, 0.0002], ["Ga", 0.8407, 0.6698, 0.9983], ["Ga", 0.8418, 0.1665, 0.9998], ["N", 0.1706, 0.6639, 0.0149], ["N", 0.3332, 0.0, 0.0146], ["N", 0.1716, 0.1682, 0.0129], ["N", 0.3398, 0.5017, 0.0163], ["N", 0.504, 0.8374, 0.0137], ["N", 0.5071, 0.3337, 0.0161], ["N", 0.6736, 0.6726, 0.0125], ["N", 0.8409, 0.0009, 0.0143], ["N", 0.6703, 0.1656, 0.0114], ["N", 0.8378, 0.5052, 0.0149], ["N", 0.0047, 0.8331, 0.0144], ["N", 0.0047, 0.3328, 0.0151], ["Ga", 0.1668, 0.6659, 0.0576], ["Ga", 0.3334, 0.0, 0.0573], ["Ga", 0.1672, 0.1668, 0.0568], ["Ga", 0.3337, 0.5001, 0.0584], ["Ga", 0.501, 0.8346, 0.057], ["Ga", 0.5009, 0.3331, 0.0581], ["Ga", 0.6686, 0.6683, 0.0566], ["Ga", 0.8344, 0.0002, 0.0571], ["Ga", 0.6669, 0.1663, 0.0562], ["Ga", 0.8337, 0.5011, 0.0574], ["Ga", 0.0001, 0.8329, 0.0573], ["Ga", 0.0004, 0.3333, 0.0575], ["N", 0.0, 0.5, 0.0715], ["N", 0.1667, 0.8333, 0.0715], ["N", 0.0, 0.0, 0.0715], ["N", 0.1667, 0.3333, 0.0715], ["N", 0.3333, 0.6667, 0.0715], ["N", 0.3333, 0.1667, 0.0715], ["N", 0.5, 0.5, 0.0715], ["N", 0.6667, 0.8333, 0.0715], ["N", 0.5, 0.0, 0.0715], ["N", 0.6667, 0.3333, 0.0715], ["N", 0.8333, 0.6667, 0.0715], ["N", 0.8333, 0.1667, 0.0715], ["Ga", 0.0, 0.5, 0.1146], ["Ga", 0.1667, 0.8333, 0.1146], ["Ga", 0.0, 0.0, 0.1146], ["Ga", 0.1667, 0.3333, 0.1146], ["Ga", 0.3333, 0.6667, 0.1146], ["Ga", 0.3333, 0.1667, 0.1146], ["Ga", 0.5, 0.5, 0.1146], ["Ga", 0.6667, 0.8333, 0.1146], ["Ga", 0.5, 0.0, 0.1146], ["Ga", 0.6667, 0.3333, 0.1146], ["Ga", 0.8333, 0.6667, 0.1146], ["Ga", 0.8333, 0.1667, 0.1146], ["N", 0.1667, 0.6667, 0.1288], ["N", 0.3333, 1.0, 0.1288], ["N", 0.1667, 0.1667, 0.1288], ["N", 0.3333, 0.5, 0.1288], ["N", 0.5, 0.8333, 0.1288], ["N", 0.5, 0.3333, 0.1288], ["N", 0.6667, 0.6667, 0.1288], ["N", 0.8333, 1.0, 0.1288], ["N", 0.6667, 0.1667, 0.1288], ["N", 0.8333, 0.5, 0.1288], ["N", 0.0, 0.8333, 0.1288], ["N", 1.0, 0.3333, 0.1288], ["Ga", 0.1667, 0.6667, 0.172], ["Ga", 0.3333, 1.0, 0.172], ["Ga", 0.1667, 0.1667, 0.172], ["Ga", 0.3333, 0.5, 0.172], ["Ga", 0.5, 0.8333, 0.172], ["Ga", 0.5, 0.3333, 0.172], ["Ga", 0.6667, 0.6667, 0.172], ["Ga", 0.8333, 1.0, 0.172], ["Ga", 0.6667, 0.1667, 0.172], ["Ga", 0.8333, 0.5, 0.172], ["Ga", 0.0, 0.8333, 0.172], ["Ga", 1.0, 0.3333, 0.172], ["N", 0.0, 0.5, 0.1861], ["N", 0.1667, 0.8333, 0.1861], ["N", 0.0, 0.0, 0.1861], ["N", 0.1667, 0.3333, 0.1861], ["N", 0.3333, 0.6667, 0.1861], ["N", 0.3333, 0.1667, 0.1861], ["N", 0.5, 0.5, 0.1861], ["N", 0.6667, 0.8333, 0.1861], ["N", 0.5, 0.0, 0.1861], ["N", 0.6667, 0.3333, 0.1861], ["N", 0.8333, 0.6667, 0.1861], ["N", 0.8333, 0.1667, 0.1861], ["Ga", 0.0, 0.5, 0.2293], ["Ga", 0.1667, 0.8333, 0.2293], ["Ga", 0.0, 0.0, 0.2293], ["Ga", 0.1667, 0.3333, 0.2293], ["Ga", 0.3333, 0.6667, 0.2293], ["Ga", 0.3333, 0.1667, 0.2293], ["Ga", 0.5, 0.5, 0.2293], ["Ga", 0.6667, 0.8333, 0.2293], ["Ga", 0.5, 0.0, 0.2293], ["Ga", 0.6667, 0.3333, 0.2293], ["Ga", 0.8333, 0.6667, 0.2293], ["Ga", 0.8333, 0.1667, 0.2293], ["N", 0.1667, 0.6667, 0.2434], ["N", 0.3333, 1.0, 0.2434], ["N", 0.1667, 0.1667, 0.2434], ["N", 0.3333, 0.5, 0.2434], ["N", 0.5, 0.8333, 0.2434], ["N", 0.5, 0.3333, 0.2434], ["N", 0.6667, 0.6667, 0.2434], ["N", 0.8333, 1.0, 0.2434], ["N", 0.6667, 0.1667, 0.2434], ["N", 0.8333, 0.5, 0.2434], ["N", 0.0, 0.8333, 0.2434], ["N", 1.0, 0.3333, 0.2434], ["H", 0.3333, 1.0, 0.2659], ["H", 0.1667, 0.1667, 0.2659], ["H", 0.3333, 0.5, 0.2659], ["H", 0.5, 0.8333, 0.2659], ["H", 0.6667, 0.6667, 0.2659], ["H", 0.6667, 0.1667, 0.2659], ["H", 0.8333, 0.5, 0.2659], ["H", 0.0, 0.8333, 0.2659], ["H", 1.0, 0.3333, 0.2659], ["O", 0.007, 0.9964, 0.7547], ["O", 0.3521, 0.6615, 0.9611], ["O", 0.5023, 0.6407, 0.9177], ["O", 0.6866, 0.8674, 0.7566], ["O", 0.8331, 0.2102, 0.6618], ["O", 0.1369, 0.0381, 0.7042], ["O", 0.4593, 0.8644, 0.9119], ["Al", 0.1874, 0.1983, 0.6819], ["Al", 0.7055, 0.495, 0.7786], ["O", 0.1744, 0.2859, 0.86], ["Al", 0.3644, 0.5148, 0.9435], ["O", 0.4943, 0.2141, 0.9118], ["Al", 0.5147, 0.3506, 0.942], ["O", 0.517, 0.4104, 0.8642], ["O", 0.4484, 0.5442, 0.7609], ["O", 0.2755, 0.5208, 0.7099], ["Al", 0.604, 0.0231, 0.844], ["O", 0.2885, 0.9049, 0.8008], ["O", 0.1891, 0.0362, 0.8531], ["Ga", 0.1884, 0.4554, 0.8463], ["Al", 0.9134, 0.3693, 0.7696], ["Al", 0.6971, 0.0347, 0.767], ["Al", 0.2836, 0.9819, 0.6785], ["Al", 0.717, 0.6452, 0.6913], ["O", 0.6391, 0.9137, 0.6526], ["Ga", 0.3911, 0.3532, 0.7466], ["O", 0.8723, 0.6807, 0.9571], ["Ga", 0.1164, 0.6751, 0.74], ["O", 0.9224, 0.3662, 0.808], ["O", 0.7446, 0.6695, 0.769], ["O", 0.6509, 0.3276, 0.6576], ["O", 0.7343, 0.4971, 0.8156], ["O", 0.3083, 0.9648, 0.7172], ["O", 0.1364, 0.8337, 0.6601], ["Al", 0.1116, 0.1601, 0.7708], ["Ga", 0.9036, 0.8054, 0.7511], ["Al", 0.1561, 0.9191, 0.8844], ["Ga", 0.5963, 0.8288, 0.9243], ["Al", 0.542, 0.5329, 0.8945], ["O", 0.0694, 0.4751, 0.7505], ["O", 0.4352, 0.9727, 0.9588], ["O", 0.4729, 0.4684, 0.9637], ["Ga", 0.5064, 0.0354, 0.7233], ["O", 0.3454, 0.3902, 0.9136], ["O", 0.2227, 0.9704, 0.9199], ["Al", 0.9922, 0.6733, 0.6737], ["Al", 0.8814, 0.0159, 0.941], ["O", 0.9986, 0.1289, 0.9096], ["Al", 0.5932, 0.7018, 0.7772], ["O", 0.6987, 0.8984, 0.9596], ["O", 0.1531, 0.7949, 0.9607], ["O", 0.223, 0.3459, 0.659], ["O", 0.0278, 0.6325, 0.7068], ["Al", 0.6585, 0.8715, 0.7169], ["Ga", 0.6436, 0.5531, 0.839], ["Al", 0.3634, 0.5011, 0.6799], ["O", 0.4739, 0.7652, 0.7911], ["O", 0.542, 0.2121, 0.7099], ["O", 0.899, 0.1708, 0.9597], ["O", 0.2102, 0.6737, 0.9089], ["Ga", 0.5663, 0.2703, 0.8736], ["O", 0.6741, 0.3757, 0.9607], ["O", 0.3527, 0.6005, 0.8629], ["O", 0.8074, 0.4369, 0.7593], ["Al", 0.3886, 0.0744, 0.9356], ["O", 0.0361, 0.2353, 0.7051], ["Al", 0.1859, 0.9962, 0.7398], ["O", 0.574, 0.6454, 0.8168], ["O", 0.6714, 0.4767, 0.7034], ["O", 0.1934, 0.3371, 0.7572], ["Al", 0.8135, 0.3555, 0.6721], ["O", 0.955, 0.5101, 0.6564], ["Al", 0.6877, 0.3587, 0.728], ["O", 0.638, 0.4892, 0.9186], ["O", 0.2693, 0.1575, 0.7607], ["Ga", 0.8622, 0.0926, 0.8792], ["Al", 0.5139, 0.33, 0.6828], ["Al", 0.8885, 0.3747, 0.8459], ["O", 0.3675, 0.6456, 0.6571], ["O", 0.5631, 0.3734, 0.757], ["O", 0.9663, 0.4578, 0.9621], ["O", 0.0299, 0.0477, 0.659], ["O", 0.9849, 0.8282, 0.9001], ["O", 0.4922, 0.8633, 0.7106], ["Al", 0.4374, 0.6827, 0.8269], ["Al", 0.1286, 0.3883, 0.7249], ["O", 0.6956, 0.6732, 0.8721], ["Ga", 0.1651, 0.2935, 0.9013], ["O", 0.8213, 0.9843, 0.6988], ["O", 0.2672, 0.5336, 0.8106], ["O", 0.9218, 0.9778, 0.8581], ["O", 0.3607, 0.3282, 0.7045], ["Al", 0.8418, 0.8294, 0.8828], ["O", 0.7094, 0.0527, 0.8105], ["O", 0.7459, 0.3388, 0.8654], ["O", 0.78, 0.9017, 0.9098], ["O", 0.3811, 0.1921, 0.9609], ["O", 0.0468, 0.1512, 0.8076], ["O", 0.2432, 0.8457, 0.866], ["O", 0.4709, 0.8446, 0.8445], ["O", 0.332, 0.1565, 0.6622], ["O", 0.0652, 0.3871, 0.9111], ["Al", 0.0337, 0.8348, 0.9405], ["O", 0.4981, 0.1093, 0.8475], ["O", 0.9952, 0.964, 0.9583], ["O", 0.7032, 0.0768, 0.7267], ["O", 0.603, 0.7053, 0.6993], ["O", 0.1872, 0.3805, 0.9608], ["O", 0.5221, 0.0116, 0.7645], ["O", 0.8754, 0.1899, 0.7696], ["Al", 0.0508, 0.5328, 0.8985], ["Ga", 0.4724, 0.8236, 0.6719], ["Al", 0.8475, 0.1612, 0.7005], ["Al", 0.9565, 0.9534, 0.6926], ["Al", 0.7964, 0.5179, 0.9366], ["Ga", 0.3524, 0.7647, 0.8788], ["O", 0.2769, 0.7128, 0.7579], ["O", 0.5045, 0.4796, 0.6612], ["Al", 0.3884, 0.8576, 0.7803], ["Ga", 0.2862, 0.5508, 0.7693], ["O", 0.0785, 0.814, 0.7536], ["O", 0.9112, 0.5424, 0.9093], ["Ga", 0.3175, 0.9801, 0.8359], ["O", 0.8372, 0.6765, 0.66], ["O", 0.6839, 0.0409, 0.8777], ["O", 0.8235, 0.327, 0.7094], ["O", 0.9198, 0.2258, 0.8491], ["Al", 0.0195, 0.3469, 0.9485], ["Al", 0.0863, 0.1127, 0.8434], ["O", 0.4141, 0.9526, 0.6595], ["Al", 0.8939, 0.1834, 0.8102], ["O", 0.8772, 0.7835, 0.7097], ["O", 0.0556, 0.5022, 0.8597], ["Ga", 0.3068, 0.7849, 0.9413]]}, "definitions": "The barrier for holes is the channel's valence edge less the insulator's, and that for electrons is the insulator's conduction edge less the channel's. By our own rule, the glass's valence edge passes over one filled level for every 20 anions, which in oxides usually puts it 0.2 to 0.7 eV under the highest, and with nitrogen can put it further. Its conduction edge passes over up to as many empty levels that are spread over fewer than ten atoms.", "run_times": ["r²SCAN and HSE06 on the channel's crystal (4 atoms): 11 s on 16 vCPUs (Intel Xeon).", "melt, quench and vibrations of the glass with PET-MAD, 6 runs (125 atoms): 1,809 to 3,033 s each on 4 vCPUs (AMD EPYC, Intel Xeon).", "r²SCAN relaxation of the glass in the DFT code, 6 runs (125 atoms): 130 to 569 s each on 16 vCPUs (AMD EPYC).", "levels of the glass in the DFT code, once with HSE06 and twice with dielectric-dependent PBE0, 6 runs (125 atoms): 205 to 572 s each on 16 vCPUs (AMD EPYC, Intel Xeon).", "melt and quench of the insulator on the channel with PET-MAD, 10 runs (302 atoms): 811 to 1,834 s each on 16 vCPUs (AMD EPYC, Intel Xeon).", "r²SCAN relaxation of the stack in the DFT code, 10 runs (392 atoms): 321 to 661 s each on 16 vCPUs (AMD EPYC, Intel Xeon)."]}